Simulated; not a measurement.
{"formula": "Y5Mg16Cu5", "space_group": "Cmcm", "property": "orbital make-up of the electronic states", "method": {"name": "r²SCAN, with Löwdin's projections of the states", "program": "our DFT code", "known_error": "In our tests on 61 crystals, our DFT code and VASP agreed within 0.05 eV on a centre and 1 point on a share nine times in ten, but another choice of orbitals often changes a share by 10 to 60% of itself, and typically moves a centre by 0.1 eV, or by 0.3 for an early metal's d and 0.7 for a metal's p."}, "notes": ["Our DFT code projects the states on free atoms' orbitals, made orthogonal by Löwdin's method, and our own script averages over energy, so counts and shares are approximate.", "A shell's centre is the mean energy of the middle 80% of its filled states, over all its element's atoms, and its marks are the means around their 10% and 90% points. Its count includes its share of the bonds, so a formally empty shell has one too.", "Energies are from the Fermi level, and states are counted down to −12 eV, or −17 for Y 4d. A shell may have gaps between its marks, so its centre is a mean and needn't be a level. Weight in a distant band can pull a mark far out, and the centre too.", "Densities of states are of both spins, and are converged to about 5%, except beside narrow peaks and in dips. Those at the Fermi level are averaged over about 0.1 eV, so beside a steep edge they take in its tail.", "The d shell of Y is wide enough to take in part of the neighbours' states, so its weight in the filled states and at the Fermi level can be too high."], "caution": "Some of these results are doubtful; see the notes after them.", "values": {"filled_shells": {"Y 4d": {"electrons_per_atom": 2.5, "centre_eV": -1.6, "lower_mark_eV": -3.8, "upper_mark_eV": -0.2}, "Cu 3d": {"electrons_per_atom": 9.8, "centre_eV": -3.23, "lower_mark_eV": -3.5, "upper_mark_eV": -2.9}}, "states_at_the_fermi_level_per_eV_per_atom": 0.49, "mean_states_per_eV_per_atom_in_ranges_from_the_fermi_level": {"−1.5 to 0 eV": 0.51, "−0.3 to 0 eV": 0.55, "0 to 0.3 eV": 0.48, "0 to 1.5 eV": 0.54}, "shares_at_the_fermi_level_percent": {"Y 4d": 44, "Cu 3d": 3, "the rest": 53}, "states_at_the_fermi_level_per_eV_per_atom_of_its_element": {"Y 4d": 1.13, "Cu 3d": 0.072}}, "structure": {"cell": {"a": 4.093, "b": 19.162, "c": 28.978}, "sites": [["Y", "4c", 0, 0.1273, 0.25], ["Y", "8f", 0, 0.0876, 0.1231], ["Y", "8f", 0, 0.1038, 0.6567], ["Mg", "4c", 0, 0.3784, 0.25], ["Mg", "4c", 0, 0.7655, 0.25], ["Mg", "8f", 0, 0.0465, 0.5463], ["Mg", "8f", 0, 0.1914, 0.0112], ["Mg", "8f", 0, 0.2559, 0.1682], ["Mg", "8f", 0, 0.2783, 0.5907], ["Mg", "8f", 0, 0.3386, 0.0702], ["Mg", "8f", 0, 0.4255, 0.5323], ["Mg", "8f", 0, 0.4822, 0.6961], ["Cu", "4c", 0, 0.9717, 0.25], ["Cu", "8f", 0, 0.3351, 0.6794], ["Cu", "8f", 0, 0.4754, 0.1044]], "relaxed_in": "r²SCAN", "starting_structure": "a calculated one from the Materials Project"}, "ground_state": {"method": "r²SCAN", "program": "our DFT code", "energy_above_hull_meV_per_atom": 0, "magnetic_order": "none"}, "notes_on_the_results": {"notes": ["Within 1.5 eV of the Fermi level the density of states, per eV and atom and averaged over about 0.1 eV, is highest (0.69) at +0.80 eV. Within 1.5 eV of the Fermi level it is lowest (0.38) at the lower end of that range.", "The rest of the states lies in shells that aren't named, such as most elements' outer s, or in no orbital, as between the atoms. At the Fermi level it is so large that the named shells are a poor description. Most metals' empty p shells aren't projected on, so their neighbours' counts and shares take in part of that weight."]}, "run_times": {"this_property": ["Our DFT code, r²SCAN single point with density of states (52 atoms, 243 k-points, 768-point k-mesh for the density of states): 15 min on 16 vCPUs (AMD EPYC)."]}}